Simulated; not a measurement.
{"formula": "NaInPb", "space_group": "P4/nmm", "property": "band gap", "method": {"name": "HSE06, without phonons or spin–orbit coupling, but for the values that name the coupling", "program": "dft", "known_error": "In our tests HSE06 closed several narrow gaps, of up to 0.3 eV, and an optical one of 0.75 eV. A zero can also be false where the real crystal has a lower symmetry."}, "caution": "The crystal's structure or ground state is in some doubt; see the notes after the results.", "structure": {"origin_choice": 2, "cell": {"a": 4.802, "c": 7.838}, "sites": [["Na", "2c", 0.25, 0.25, 0.3287], ["In", "2a", 0.75, 0.25, 0], ["Pb", "2c", 0.25, 0.25, 0.7485]], "relaxed_in": "r²SCAN", "starting_structure": "a calculated one from the Alexandria database"}, "values": {"band_gap_eV": 0.0, "band_gap_with_spin_orbit_eV": 0.0}, "ground_state": {"method": "r²SCAN", "program": "dft", "energy_above_hull_meV_per_atom": 19, "band_gap_eV": 0.0, "band_gap_with_spin_orbit_eV": 0.0, "magnetic_order": "none"}, "notes_on_the_results": {"notes": ["The valence and conduction bands overlap, by at least 0.57 eV.", "When HSE06 is made self-consistent with spin–orbit coupling, any gap is still under 0.05 eV.", "The remaining notes are on the crystal's structure and ground state.", "The crystal lies 19 meV per atom above another structure of this formula, one from our own calculations in space group P6_3mc.", "Spin–orbit coupling takes the ground state's density of states at the Fermi level from 0.21 to 0.13 per eV per atom."]}, "run_times": {"this_property": ["HSE06 single point with band energies (6 atoms, 108 k-points, bands at 11 k-points): 12 s on 16 vCPUs (AMD EPYC).", "HSE06+SOC single point with band energies (6 atoms, 108 k-points, bands at 3 k-points): 2.0 min on 16 vCPUs (Intel Xeon).", "Together these used 35 vCPU-minutes."]}}